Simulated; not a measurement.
{"formula": "LiFePO4", "space_group": "Pnma", "property": "refractive index and optical absorption", "method": {"name": "r²SCAN+U by independent particles, moved to HSE06's gap, without excitons, local fields, phonons or spin–orbit coupling", "program": "dft", "known_error": "We have no test on magnets, and in our tests on 54 other crystals with direct gaps over 1.2 eV, it missed the refractive index measured below the gap by 3% on average."}, "notes": ["In a magnet one shift for all transitions is crude, and those within an ion's own shell, which colour many such crystals, are missing.", "The onsets share the error of HSE06's gap. In our tests on 44 magnetic insulators of 3d metals, HSE06 missed the measured gap, mostly an edge of absorption, by 0.7 eV on average, and was usually too wide.", "Coordinates of k are in the reciprocal axes of the conventional cell.", "The remaining notes are on the crystal's structure and ground state.", "In our tests on oxides, the gap in r²SCAN with a U missed measured ones by 0.5 eV on average, and was about as often too wide as too narrow.", "r²SCAN+U can choose the wrong magnetic order, or give one to a crystal that really has none."], "caution": "The crystal's structure or ground state is in some doubt; see the notes after the results.", "values": {"refractive_index_at_long_wavelengths": 1.71, "electronic_permittivity": 2.91, "refractive_index_at_589_nm": 1.72, "refractive_index_at_589_nm_by_polarisation": {"along a": 1.68, "along b": 1.74, "along c": 1.75}, "birefringence_at_long_wavelengths": 0.066, "birefringence_at_589_nm": 0.071, "abbe_number": 55, "onset_of_direct_absorption_at_1_per_μm_eV": 4.88, "onset_above_band_gap_eV": 0.78, "onset_of_direct_absorption_at_10_per_μm_eV": 5.91, "direct_absorption_at_589_nm_per_μm": 0, "efficiency_of_an_ideal_solar_cell_0.5_μm_thick_by_direct_absorption_percent": 0.0}, "measured": ["Measured: refractive index 1.702 (triphylite, at 589 nm, greatest principal value).", "Measured: refractive index 1.695 (triphylite, at 589 nm, middle principal value).", "Measured: refractive index 1.7 (triphylite, at 589 nm, greatest principal value).", "Measured: refractive index 1.696 (triphylite, at 589 nm, least principal value).", "Measured: refractive index 1.7 (triphylite, at 589 nm, middle principal value).", "Measured: size of the birefringence 0.008 (triphylite).", "Measured: size of the birefringence 0.007 (triphylite, at 589 nm)."], "structure": {"cell": {"a": 10.16, "b": 6.158, "c": 4.757}, "sites": [["Li", "4c", 0.2127, 0.25, 0.493], ["Fe", "4a", 0, 0, 0], ["P", "4c", 0.4021, 0.25, 0.9228], ["O", "4c", 0.0449, 0.25, 0.71], ["O", "4c", 0.4111, 0.25, 0.2483], ["O", "8d", 0.1625, 0.5447, 0.3045]], "relaxed_in": "r²SCAN+U (U = 2.5 eV on Fe)", "starting_structure": "a calculated one from the Materials Project"}, "ground_state": {"method": "r²SCAN+U", "program": "dft", "energy_above_hull_meV_per_atom": 65, "magnetic_order": "antiferromagnetic"}, "notes_on_the_results": {"notes": ["Every transition is moved up by 0.72 eV, which makes the least direct gap 4.10 eV, as in HSE06. That is also its band gap.", "The transition across r²SCAN+U's least direct gap, at the zone-boundary point k = (0, 0.5, 0), is forbidden or nearly so: its Kane energy 2|p|²/m is under 0.01 eV. No transition at that point up to 3.0 eV higher has a mean Kane energy of 1 eV.", "Direct absorption that is under 1 per μm, but can still matter in a thick piece, begins at the least direct gap of 4.10 eV.", "Some polarisation reaches 1 per μm at 4.87 eV, and at 5.27 eV all of them do, a spread of 0.40 eV. By axis, it is first reached at 5.27 eV along a, 4.87 eV along b and 4.89 eV along c. In between, the strongest absorption falls back to 0.08 per μm, at 5.19 eV.", "Up to 11 eV, the mean ε₂, smoothed by 0.1 eV, has peaks of 0.19 at 5.0 eV, 0.43 at 5.9 eV and 2.1 at 8.4 eV.", "The remaining notes are on the crystal's structure and ground state.", "The crystal lies 65 meV per atom above another structure of this formula, a measured one (COD 4001845) in space group Pnma too but with its atoms arranged differently.", "In rougher runs, whose k-points may differ, another magnetic order lies only 1.6 meV per Fe above the one that is given, and has a gap in r²SCAN+U that is about 0.5 eV narrower."]}, "run_times": {"this_property": ["HSE06 single point with band energies (28 atoms, 16 k-points, bands at 4 k-points, spin-polarised): 76 s on 16 vCPUs (AMD EPYC).", "r²SCAN+U single point with independent-particle optics (28 atoms, 120 k-points, 30-point k-mesh for the optics, 187 bands, k·p interpolation between the k-points, spin-polarised): 53 s on 16 vCPUs (AMD EPYC).", "r²SCAN+U single point with independent-particle optics (28 atoms, 120 k-points, 1 k-point for the optics, 61 empty bands, spin-polarised): 90 s on 16 vCPUs (AMD EPYC).", "Together these used 58 vCPU-minutes."]}}